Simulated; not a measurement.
{"formula": "Cs3Sr2UO6", "space_group": "C2/m", "property": "refractive index and optical absorption", "method": {"name": "r²SCAN+U by independent particles, moved to HSE06's gap, without excitons, local fields, phonons or spin–orbit coupling", "program": "dft", "known_error": "We have no test on magnets, and in our tests on 54 other crystals with direct gaps over 1.2 eV, it missed the refractive index measured below the gap by 3% on average."}, "notes": ["In a magnet one shift for all transitions is crude, and those within an ion's own shell, which colour many such crystals, are missing. With uranium, spin–orbit coupling could lower the edge by anything from almost nothing to about 1.2 eV, and no value from this spectrum is corrected for that. If p, d or f levels of uranium form a band edge, spin–orbit coupling mixes them, which can brighten a weak or forbidden transition, though not one that parity forbids, and can shrink the spread between polarisations. r²SCAN+U misplaces the f levels of uranium, so the transitions from or to them are unreliable.", "Spin–orbit coupling, which is left out, splits a partly filled f shell, and may change the gap and this spectrum markedly.", "The onsets share the error of HSE06's gap. We have no test on such magnets, and in our tests on four magnetic dioxides of actinides HSE06 missed the measured gap by 0.3 eV on average.", "Coordinates of k are in the reciprocal axes of the conventional cell.", "The remaining notes are on the crystal's structure and ground state.", "The ground state's moments on uranium are the spins alone, without the orbital moments that spin–orbit coupling brings. The real moments on uranium, and their order, may be quite different, or they may vanish.", "In our tests on UO₂, CeO₂ and CeF₃, the gap in r²SCAN+U was about 1 to 3 eV too narrow (against the measured gaps in Chen and Kaltsoyannis, J. Phys. Chem. C 126, 11426, 2022; Lukens et al., Chemical Science, 2023; and Itoh et al., Journal of Luminescence, 2009).", "With spin–orbit coupling a gap in r²SCAN+U is usually too narrow, so it needn't be nearer the real one than the gap without.", "r²SCAN+U can choose the wrong magnetic order, or give one to a crystal that really has none."], "caution": "The crystal's structure or ground state is in some doubt; see the notes after the results.", "structure": {"cell": {"a": 6.405, "b": 11.085, "c": 7.161, "beta": 107.14}, "sites": [["Cs", "2a", 0, 0, 0], ["Cs", "4g", 0, 0.3311, 0], ["Sr", "4h", 0, 0.1665, 0.5], ["U", "2d", 0, 0.5, 0.5], ["O", "4i", 0.2691, 0, 0.6748], ["O", "8j", 0.2014, 0.3558, 0.6706]], "relaxed_in": "r²SCAN+U (U = 1 eV on uranium)", "starting_structure": "a calculated one from the Alexandria database"}, "values": {"refractive_index_at_long_wavelengths": 1.88, "electronic_permittivity": 3.54, "refractive_index_at_589_nm": 1.92, "refractive_index_at_589_nm_by_polarisation": {"perpendicular to the ab plane": 1.91, "along a": 1.92, "along b": 1.93}, "birefringence_at_long_wavelengths": 0.023, "birefringence_at_589_nm": 0.02, "abbe_number": 33, "onset_of_direct_absorption_at_1_per_μm_eV": 3.93, "onset_above_band_gap_eV": 0.99, "onset_of_direct_absorption_at_10_per_μm_eV": 5.46, "direct_absorption_at_589_nm_per_μm": 0, "efficiency_of_an_ideal_solar_cell_0.5_μm_thick_by_direct_absorption_percent": 1.2}, "ground_state": {"method": "r²SCAN+U", "program": "dft", "energy_above_hull_meV_per_atom": 0, "magnetic_order": "ferromagnetic", "kind_of_order_is_decided_in_this_method": false}, "notes_on_the_results": {"notes": ["Every transition is moved up by 0.99 eV, which makes the least direct gap 2.94 eV, as in HSE06. That is also its band gap.", "The transition across r²SCAN+U's least direct gap, at the zone-boundary point k = (0.5, 0.5, −0.5), is weak: its Kane energy 2|p|²/m is 0.03 eV, as a mean over polarisations. No transition at that point up to 3.0 eV higher has a mean Kane energy of 1 eV.", "Direct absorption that is under 1 per μm, but can still matter in a thick piece, begins at the least direct gap of 2.94 eV.", "Some polarisation reaches 1 per μm at 3.68 eV, and each has done so by 3.94 eV. But they don't all reach it at once until 4.67 eV.", "Up to 10 eV, the mean ε₂, smoothed by 0.1 eV, has peaks of 2.4 at 5.9 eV and 4.2 at 7.5 eV.", "Sunlight (AM1.5G) offers 2.2 mA/cm² above the band gap of 2.94 eV, of which a film 500 nm thick on a mirror, with no reflection at its front, absorbs 0.5. With only the radiative loss of a perfect absorber with that gap, a film's efficiency would be 1.2%.", "The remaining notes are on the crystal's structure and ground state.", "The magnetic order is undecided, since the lowest states are too close to rank with confidence."]}, "run_times": {"this_property": ["HSE06 single point with band energies, 2 runs (12 atoms, 30 k-points, bands at 5 k-points, spin-polarised): 3.3 to 3.5 min each on 16 vCPUs (Intel Xeon).", "PBEsol+U single point, 2 runs (12 atoms, 18 k-points, spin-polarised): 10 to 17 s each on 4 vCPUs (Intel Xeon).", "PBEsol+U search for the lowest filling of the orbitals (12 atoms, 18 k-points, spin-polarised, light settings): 62 s on 4 vCPUs (Intel Xeon).", "r²SCAN+U single point with independent-particle optics, 2 runs (12 atoms, 192 k-points, spin-polarised): 27 s (1 k-point for the optics, 42 empty bands) and 15 min (69 empty bands, k·p interpolation between the k-points) on 16 vCPUs.", "Together these used 6.1 vCPU-hours."]}}